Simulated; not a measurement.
{"formula": "Mn2CoPt5", "space_group": "Pbam", "property": "orbital make-up of the electronic states", "method": {"name": "r²SCAN, with Löwdin's projections of the states", "program": "our DFT code", "known_error": "In our tests on 61 crystals, our DFT code and VASP agreed within 0.05 eV on a centre and 1 point on a share nine times in ten, but another choice of orbitals often changes a share by 10 to 60% of itself, and typically moves a centre by 0.1 eV, or by 0.3 for an early metal's d and 0.7 for a metal's p."}, "notes": ["Our DFT code projects the states on free atoms' orbitals, made orthogonal by Löwdin's method, and our own script averages over energy, so counts and shares are approximate.", "A shell's centre is the mean energy of the middle 80% of its filled states, over all its element's atoms, and its marks are the means around their 10% and 90% points. Its count includes its share of the bonds, so a formally empty shell has one too.", "Energies are from the Fermi level, and states are counted down to −12 eV. A shell may have gaps between its marks, so its centre is a mean and needn't be a level. Weight in a distant band can pull a mark far out, and the centre too.", "Densities of states are of both spins, and are converged to about 5%, except beside narrow peaks and in dips. Those at the Fermi level are averaged over about 0.1 eV, so beside a steep edge they take in its tail.", "The rest of the states lies in shells that aren't named, such as most elements' outer s, or in no orbital, as between the atoms. Most metals' empty p shells aren't projected on, so their neighbours' counts and shares take in part of that weight.", "These states are calculated without spin–orbit coupling, which would split Pt 5d.", "The remaining notes are on the crystal's structure and ground state.", "r²SCAN puts the magnetic metals Cr, Fe and Co too low in energy beside many of their compounds, so one that has been made can seem unstable, most of all where that element is among its competing phases.", "A non-collinear magnetic order, of which none was calculated, may be lower.", "r²SCAN can give a metal moments that are too large, or that the real one lacks, and can choose the wrong order."], "values": {"filled_shells": {"Mn 3d": {"electrons_per_atom": 5.5, "centre_eV": -2.91, "lower_mark_eV": -5.3, "upper_mark_eV": -1.0}, "Co 3d": {"electrons_per_atom": 7.6, "centre_eV": -2.58, "lower_mark_eV": -4.9, "upper_mark_eV": -0.8}, "Pt 5d": {"electrons_per_atom": 9.0, "centre_eV": -3.49, "lower_mark_eV": -5.9, "upper_mark_eV": -1.0}}, "states_at_the_fermi_level_per_eV_per_atom": 0.49, "mean_states_per_eV_per_atom_in_ranges_from_the_fermi_level": {"−1.5 to 0 eV": 1.08, "−0.3 to 0 eV": 0.53, "0 to 0.3 eV": 0.48, "0 to 1.5 eV": 0.44}, "shares_at_the_fermi_level_percent": {"Pt 5d": 53, "Mn 3d": 14, "Co 3d": 9, "the rest": 24}, "states_at_the_fermi_level_per_eV_per_atom_of_its_element": {"Mn 3d": 0.27, "Co 3d": 0.36, "Pt 5d": 0.41}}, "structure": {"cell": {"a": 5.503, "b": 10.978, "c": 3.861}, "sites": [["Mn", "4g", 0.239, 0.374, 0], ["Co", "2b", 0, 0, 0.5], ["Pt", "2d", 0, 0.5, 0.5], ["Pt", "4g", 0.2331, 0.1179, 0], ["Pt", "4h", 0.0162, 0.7542, 0.5]], "relaxed_in": "r²SCAN", "starting_structure": "a calculated one from the Alexandria database"}, "ground_state": {"method": "r²SCAN", "program": "our DFT code", "energy_above_hull_meV_per_atom": 19, "magnetic_order": "antiferromagnetic"}, "notes_on_the_results": {"notes": ["Within 1.5 eV of the Fermi level the density of states, per eV and atom and averaged over about 0.1 eV, is highest (1.52) at −1.05 eV. Within 1.5 eV of the Fermi level it is lowest (0.14) at +1.30 eV."]}, "run_times": {"this_property": ["Our DFT code, r²SCAN single point with density of states (16 atoms, 252 k-points, 1,224-point k-mesh for the density of states, spin-polarised): 6.8 min on 16 vCPUs (Intel Xeon)."]}}